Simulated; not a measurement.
{"formula": "Ti3MnRu2Al3", "space_group": "P-62m", "property": "optical response and colour of a metal", "method": {"name": "r²SCAN", "program": "dft", "known_error": "In our tests on 21 metals, its reflectance near 633 nm missed the measured one by 4 percentage points in the median, but by 19 to 28 in copper, TiN and AuAl₂, and in an earlier test by 38 in VN."}, "notes": ["The spectrum is that of independent particles, without local fields or spin–orbit coupling. The free electrons' damping isn't calculated, but taken as 0.1 eV. The transitions between bands are smeared by 0.1 eV, and their lifetimes, which would smooth peaks and dips, are left out.", "A reflectance is a flat surface's at normal incidence, and the colour is that of its mirror reflection in daylight. They and ε are means over polarisations. The film is free-standing and has that mean ε, and the sunlight is AM1.5G. The sphere is far smaller than the wavelength, and a value for a range is a mean over photon energy.", "The lowest plasmon is taken as the first energy at which ε₁ rises through zero with an ε₂ under 2, or under 5 if that zero is sharp. The strongest peak of energy loss can lie far higher. Over 8 eV ε₁ often grazes zero, so the plasmon can be many eV wide, and another zero could have counted. Its energy hasn't been tested against measurement."], "values": {"unscreened_plasma_energy_of_free_electrons_eV": 2.47, "least_unscreened_plasma_energy_over_polarisations_eV": 2.02, "polarisation_of_plasmon_and_onset": "along c", "lowest_plasmon_eV": 18.2, "interband_onset_eV": null, "reflectance_percent": {"450 nm": 55, "550 nm": 59, "633 nm": 56, "650 nm": 55}, "permittivity_at_633_nm": {"ε1": 17, "ε2": 30}, "interband_ε2": {"0.5 eV": 26, "0.75 eV": 40, "1 eV": 29, "1.25 eV": 23, "1.5 eV": 24, "2 eV": 30, "3 eV": 26, "5 eV": 9.0}, "colour_CIELAB": {"L*": 81, "a*": -2, "b*": 2, "C*": 3}, "sunlight_absorbed_by_an_opaque_piece_percent": 45, "daylight_through_a_10_nm_film_percent": 13, "width_of_hyperbolic_range_eV": 0.0, "absorption_of_a_small_sphere_in_water_um2_per_um3": {"400 to 700 nm": 8.3, "700 to 1350 nm": 3.5}, "mean_interband_ε2_from_800_to_2500_nm": 29}, "structure": {"cell": {"a": 7.094, "c": 3.004}, "sites": [["Ti", "3f", 0.2702, 0, 0], ["Mn", "1b", 0, 0, 0.5], ["Ru", "2c", "1/3", "2/3", 0], ["Al", "3g", 0.6221, 0, 0.5]], "relaxed_in": "r²SCAN", "starting_structure": "a calculated one from the Alexandria database"}, "ground_state": {"method": "r²SCAN", "program": "dft", "energy_above_hull_meV_per_atom": 128, "magnetic_order": "none"}, "notes_on_the_results": {"notes": ["The free electrons' plasma energy is 2.47 eV (2.0 across c and 3.2 along c). The plasmon is given for light polarised along c, where the crystal conducts best. That polarisation's ε₁ first rises through zero at 0.48 eV, but with an ε₂ of 16 that is too damped to count as a plasmon. The lowest zero that is sharp, or has little loss, is the plasmon at 18.20 eV.", "Up to 8 eV, the mean ε₂ of the transitions between bands has local peaks of 41 at 0.7 eV and 33 at 2.2 eV. For light polarised along c, the ε₂ of the transitions between bands is already over 1 at 0.3 eV, the lowest energy that is looked at, so no onset is given. A clear window, in which it stays under 1 just above the plasmon, is looked for only where the plasmon lies under 5 eV.", "At 633 nm, depending on the polarisation, it reflects 59% across c and 50% along c, a contrast of 8 points by the unrounded values.", "The absorption of a small sphere of it in water has no strong, clear peak between 0.5 and 5 eV, but rises to 57 μm² per μm³ by 5 eV. The sphere's plasmon needs ε₁ near −3.5 and a small ε₂.", "From 2.51 eV to 3.06 eV, ε₁ is negative for one polarisation and positive for another, and that is the widest of several such stretches. But to count as hyperbolic it has to be larger in size than ε₂ in both, and no such range is 0.05 eV wide. Within that stretch it comes nearest at 2.92 eV, where ε is 6.1 + 29i across c and −4.4 + 21i along c."]}, "run_times": {"this_property": ["r²SCAN single point with independent-particle optics (9 atoms, 504 k-points, 118 bands, k·p interpolation between the k-points): 85 s on 4 vCPUs (AMD EPYC)."]}}